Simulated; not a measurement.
{"formula": "Rb3HgNi2F9", "space_group": "P-3m1", "property": "electric field gradients and quadrupole couplings", "method": {"name": "r²SCAN+U (U = 2.4 eV on Ni)", "program": "our DFT code", "known_error": "These runs use our DFT code's usual PAW data, as the ground state did."}, "notes": ["The gradients are for atoms at rest. Vzz is the tensor's principal value of largest size. A coupling is the size of eQVzz/h, for the isotope's tabulated quadrupole moment Q (Stone, IAEA, INDC(NDS)-0833, 2021). A site's number counts its element's sites in the structure's order.", "Spin–orbit coupling is left out, which can move the gradients at and beside Hg. In our tests it moved some heavy elements' by next to nothing, and Bi's in Bi₂Se₃ by over half.", "We haven't compared a gradient at Hg with measurement, so the known error doesn't cover it.", "The gradients are those of the magnetic state, whose order, uneven filling of the orbitals or slight distortion can give a site a gradient or an asymmetry that the structure's symmetry forbids. Where it makes a site's atoms differ, the largest is given. An NQR line leaves out the hyperfine field of that order, which would split it.", "The remaining notes are on the crystal's structure and ground state.", "In our tests on five chlorides and bromides, the gap in r²SCAN with a U was up to 1.5 eV too narrow. We have tested no fluoride, whose gap may be several eV too narrow.", "r²SCAN+U can choose the wrong magnetic order, or give one to a crystal that really has none."], "values": {"sites": {"Rb1": {"Vzz_1e21_V_per_m2": 1.05, "asymmetry": 0.0, "isotope": "87Rb", "quadrupole_coupling_size_MHz": 3.38, "highest_NQR_line_MHz": 1.69}, "Rb2": {"Vzz_1e21_V_per_m2": -0.074, "asymmetry": 0.0, "isotope": "87Rb", "quadrupole_coupling_size_MHz": 0.239, "highest_NQR_line_MHz": 0.119}, "Hg": {"Vzz_1e21_V_per_m2": -3.7, "asymmetry": 0.0, "Vzz_axis": "along c", "isotope": "201Hg", "quadrupole_coupling_size_MHz": 34.6, "highest_NQR_line_MHz": 17.3}, "Ni": {"Vzz_1e21_V_per_m2": 0.012, "asymmetry": 0.0, "isotope": "61Ni", "quadrupole_coupling_size_MHz": 0.047, "highest_NQR_line_MHz": 0.024}, "F1": {"Vzz_1e21_V_per_m2": 11.0, "asymmetry": 0.01}, "F2": {"Vzz_1e21_V_per_m2": 11.4, "asymmetry": 0.01}}}, "structure": {"cell": {"a": 5.948, "c": 7.353}, "sites": [["Rb", "1a", 0, 0, 0], ["Rb", "2d", "1/3", "2/3", 0.3297], ["Hg", "1b", 0, 0, 0.5], ["Ni", "2d", "1/3", "2/3", 0.8482], ["F", "3e", 0.5, 0, 0], ["F", "6i", 0.1773, 0.8227, 0.6857]], "relaxed_in": "r²SCAN+U (U = 2.4 eV on Ni)", "starting_structure": "a calculated one from the Alexandria database"}, "ground_state": {"method": "r²SCAN+U", "program": "our DFT code", "energy_above_hull_meV_per_atom": 2, "magnetic_order": "antiferromagnetic"}, "notes_on_the_results": {"notes": ["The gradient at Ni is less sure than the known error says. In our repeats of gradients over 0.3 × 10²¹ V/m² that passed our other checks, our DFT code's and VASP's sizes differed by over a quarter at 17 of 48 sites of Ni, against 4% of the sites of most other elements."]}, "run_times": {"this_property": ["Our DFT code, r²SCAN+U single point with electric field gradients (15 atoms, 240 k-points, spin-polarised): 3.1 min on 4 vCPUs (Intel Xeon)."]}}